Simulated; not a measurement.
{"formula": "ScNi", "space_group": "Pm-3m", "property": "surface energy and work function", "of": {"face": "(1 1 1)", "termination": "half a plane of Ni, with Sc at 0.91 Å beneath it as cut"}, "method": {"name": "r²SCAN on a slab", "program": "dft", "known_error": "In our r²SCAN tests, work functions were 0.2 eV too low on average and up to 0.7 (37 faces of 16 crystals), and five elements' mean surface energies within 21% of measurement; compounds' are untested."}, "notes": ["The slab has no spin, so any moment that Ni would take up at the face is left out.", "The surface stress is rough: in our test on one face of a metal, it went from 0.8 to 1.9 N/m with the mesh and the thickness.", "The cut leaves half of one plane on each side, and a face that ends in a whole plane can have very different values.", "The cut breaks 35.0 Sc–Ni (2.72 Å), 17.5 Ni–Ni (3.15 Å) and 17.5 Sc–Sc (3.15 Å) bonds per nm², for the two new faces together.", "The slab is bare and stoichiometric. A learned potential (PET-OMat) chose its cut and starting positions, from which r²SCAN relaxed it. A reconstruction may have been missed, and no other thickness was tried."], "values": {"surface_energy_J_per_m2": 1.66, "work_function_eV": 3.31, "tensile_surface_stress_averaged_over_directions_N_per_m": 2.1, "outer_atoms_move_out_from_slab_middle_A": {"Ni": -0.49}}, "structure": {"cell": {"a": 3.146}, "sites": [["Sc", "1a", 0, 0, 0], ["Ni", "1b", 0.5, 0.5, 0.5]], "relaxed_in": "r²SCAN", "starting_structure": "a measured one from the Crystallography Open Database", "slab": {"atoms": 36, "thickness_A": 16.3, "surface_cell": {"a": 4.45, "b": 7.71, "gamma": 90.0}}}, "ground_state": {"method": "r²SCAN", "program": "dft", "energy_above_hull_meV_per_atom": 0, "magnetic_order": "none"}, "notes_on_the_results": {"notes": ["Another cut of this face gives 1.69 J/m², as the mean of its two sides."]}, "run_times": {"this_property": ["The learned potential PET-OMat, first guess at the structure, which DFT may not use (2 atoms): 9 s on 4 vCPUs (AMD EPYC).", "The learned potential PET-OMat, screening and relaxations of candidate slabs, 3 runs (at most 112 atoms): from 22 s (1 face) to 70 s (7 faces) on 16 vCPUs, summing to 2.0 min.", "r²SCAN relaxation in a fixed cell (14 atoms, 108 k-points, cell with vacuum, 5 steps): 35 s on 4 vCPUs (AMD EPYC 9R45).", "r²SCAN relaxation in a fixed cell, 2 runs (cell with vacuum): 14 s (10 atoms, 144 k-points, 5 steps) and 33 s (18 atoms, 81 k-points, 4 steps) on 16 vCPUs (AMD EPYC).", "r²SCAN relaxation in a fixed cell (36 atoms, 45 k-points, cell with vacuum, 5 steps): 4 s on one H100 GPU.", "r²SCAN single point, 7 runs: from 11 s (2 atoms, 6,804 k-points) to 2.2 min (36 atoms, 104 k-points, cell with vacuum) on 4 vCPUs, summing to 5.8 min.", "r²SCAN single point (18 atoms, 169 k-points, cell with vacuum): 18 s on 16 vCPUs (AMD EPYC).", "Together these used 75 vCPU-minutes and 4 s of an H100.", "These runs were for 4 cuts of its faces together."]}}